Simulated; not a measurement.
{"formula": "Co6Sn4B", "space_group": "P6_3/mmc", "property": "electric field gradients and quadrupole couplings", "method": {"name": "r²SCAN", "program": "dft", "known_error": "In our tests on 74 crystals, none a known magnet or with a U, 83 quadrupole couplings lay typically 10% from the measured ones, but small ones can be far off, and in four salts with nearly degenerate d orbitals Fe's Mössbauer splittings were mostly 1.6 to 3 times too large."}, "notes": ["The gradients are for atoms at rest. Vzz is the tensor's principal value of largest size. A coupling is the size of eQVzz/h, for the isotope's tabulated quadrupole moment Q (Stone, IAEA, INDC(NDS)-0833, 2021). A site's number counts its element's sites in the structure's order.", "Spin–orbit coupling is left out, which can move the gradients at and beside Sn. In our tests it moved some heavy elements' by next to nothing, and Bi's in Bi₂Se₃ by over half.", "The remaining notes are on the crystal's structure and ground state.", "r²SCAN puts the magnetic metals Cr, Fe and Co too low in energy beside many of their compounds, so one that has been made can seem unstable, most of all where that element is among its competing phases. r²SCAN puts grey tin, the reference for Sn, about 0.1 eV per atom too far below white tin, the metal (against the real difference in Mehl et al., arXiv:2010.07168). So a metal's formation energy can be about 0.1 eV too high for each Sn atom, as our fit to measured intermetallics also finds, with a wide scatter. That changes its energy above the hull only where elemental Sn is a competing phase."], "caution": "Some of these results are doubtful; see the notes after them.", "structure": {"cell": {"a": 5.27, "c": 13.141}, "sites": [["Co", "12k", 0.1683, 0.3366, 0.0897], ["Sn", "2b", 0, 0, 0.25], ["Sn", "2c", "1/3", "2/3", 0.25], ["Sn", "4f", "1/3", "2/3", 0.579], ["B", "2a", 0, 0, 0]], "relaxed_in": "r²SCAN", "starting_structure": "a guess, made by putting other elements into another crystal's structure, and relaxing or resizing it with learned potentials"}, "values": {"sites": {"Co": {"Vzz_1e21_V_per_m2": -3.31, "asymmetry": 0.62, "isotope": "59Co", "quadrupole_coupling_size_MHz": 33.6, "highest_NQR_line_MHz": 6.91}, "Sn1": {"Vzz_1e21_V_per_m2": -20.8, "asymmetry": 0.09}, "Sn2": {"Vzz_1e21_V_per_m2": -25.1, "asymmetry": 0.03}, "Sn3": {"Vzz_1e21_V_per_m2": 15.1, "asymmetry": 0.02}, "B": {"Vzz_1e21_V_per_m2": -0.23, "asymmetry": 0.01, "Vzz_axis": "at 48° to its shortest bond (to Co)", "isotope": "11B", "quadrupole_coupling_size_MHz": 0.228, "highest_NQR_line_MHz": 0.114}}}, "ground_state": {"method": "r²SCAN", "program": "dft", "energy_above_hull_meV_per_atom": 71, "magnetic_order": "antiferromagnetic"}, "notes_on_the_results": {"notes": ["Among the atoms of B, Vzz lies along 2 different directions.", "By Löwdin's projections, B's p orbital along the axis of Vzz holds 0.96 electrons, and the two across it 0.92 each on average. These counts move charge from anions to cations, so they compare only between sites with like neighbours, and to about 0.03 electron. In our tests an imbalance of under 0.2 electron followed the gradient poorly.", "At Co, Sn1, Sn2 and Sn3, a coarser mesh of k-points may change the gradient by up to a quarter, or by 0.04 × 10²¹ V/m² where it is small.", "The gradients are those of the magnetic state, whose order, uneven filling of the orbitals or slight distortion can give a site a gradient or an asymmetry that the structure's symmetry forbids. Where it makes a site's atoms differ, the largest is given. Vzz runs from −3.31 to −2.66 at Co. An NQR line leaves out the hyperfine field of that order, which would split it.", "The remaining notes are on the crystal's structure and ground state.", "DFT often gives a metal weak moments that the real one lacks, so this one's may not be real."]}, "run_times": {"this_property": ["r²SCAN single point with electric field gradients, 2 runs (44 atoms, spin-polarised): 2.8 min (96 k-points) and 5.0 min (168 k-points) on 16 vCPUs (AMD EPYC).", "r²SCAN single point (44 atoms, 200 k-points, spin-polarised): 7.3 min on 16 vCPUs (AMD EPYC).", "Together these used 4.0 vCPU-hours."]}}